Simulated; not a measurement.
{"formula": "Cs3Sb2Br9", "space_group": "P-3m1", "property": "relaxed structure and ground state", "method": {"name": "r²SCAN+D4", "program": "dft", "in_general": "The crystal is relaxed with density functional theory in a plane-wave PAW code, using r²SCAN+D4, with spin. That is r²SCAN, a meta-GGA functional, with the D4 correction for dispersion forces. DFT starts from a learned potential's guess (PET-MAD or PET-OMat) where that lies near the starting structure, and from the starting structure too where the guess goes far. A few collinear magnetic orders are tried wherever a moment survives, and the relaxation keeps the starting symmetry unless such an order lowers it. All this is at 0 K, for perfectly ordered crystals, without zero-point energy, spin–orbit coupling or a Hubbard U. D4 adds an attraction between pairs of atoms, whose strength goes by their elements, their numbers of neighbours and their estimated charges, and a term for triples. For many elements the pairs' strength can change abruptly with the number of neighbours, which put steps of up to 40 meV per atom in the energies of their measured crystals as we scaled the cells. Such steps turned up with Be, Na, Mg, K, Ca, Cr, Mn, Fe, Co, Ni, Rb, Sr, Tc, Ru, Pd, In, Sn, Cs, Ba, Eu, Re, Os, Tl and Pb, though seldom with some of them. Smaller ones, of up to about 7 meV per atom, also turned up with some of the other elements, most often Mo and W."}, "notes": ["The dispersion term of r²SCAN+D4 can change abruptly with an atom's number of neighbours. As we scaled measured crystals' cells, this put steps of up to 5 meV per atom in the energies of some with Cs. We didn't check this crystal or its elements' references for such a step. One could make its cell and energy wrong."], "values": {"volume_Å3_per_atom": 37.64, "density_g_per_cm3": 4.29, "formation_energy_eV_per_atom": -1.339, "band_gap_eV": 2.09, "least_direct_gap_eV": 2.09, "magnetic_order": "none"}, "structure": {"cell": {"a": 7.906, "c": 9.736}, "sites": [["Cs", "1a", 0, 0, 0], ["Cs", "2d", "1/3", "2/3", 0.3302], ["Sb", "2d", "1/3", "2/3", 0.8103], ["Br", "3e", 0.5, 0, 0], ["Br", "6i", 0.1695, 0.8305, 0.6619]], "relaxed_in": "r²SCAN+D4", "starting_structure": "a measured one from the Crystallography Open Database", "before_relaxation": {"space_group": "P-3m1", "cell": {"a": 7.93, "c": 9.716}, "sites": [["Cs", "1a", 0, 0, 0], ["Cs", "2d", "1/3", "2/3", 0.315], ["Sb", "2d", "1/3", "2/3", 0.82], ["Br", "3e", 0.5, 0, 0], ["Br", "6i", 0.163, 0.837, 0.655]]}}, "measured": ["Measured at an unlisted temperature: a = 7.930 Å and c = 9.716 Å (Izvestiya Akademii Nauk SSSR, Neorganicheskie Materialy 29, 410, 1993; COD 1537138). The relaxed volume is 0.4% smaller. In the measured cell, the relaxed fractional coordinates put every atom within 0.15 Å of its measured place."], "notes_on_the_results": {"notes": ["Relaxed Cs₃Sb₂Br₉: space group P-3m1, 14 atoms in the primitive cell, 37.64 Å³ per atom, 4.29 g/cm³", "Neighbours: Cs1 has 12 Br (6 at 3.95 and 6 at 4.03 Å) [CsBr₁₂ cuboctahedron]. Cs2 has 12 Br (3 at 3.93, 3 at 3.94 and 6 at 3.95 Å) [CsBr₁₂ cuboctahedron]. Sb has 6 Br (3 at 2.67 and 3 at 2.94 Å). Br1 has 2 Sb at 2.94 Å (180° apart) and 4 Cs (2 at 3.94 and 2 at 3.95 Å). Br2 has 1 Sb at 2.67 Å and 4 Cs (1 at 3.93, 2 at 3.95 and 1 at 4.03 Å).", "DFT ends in this structure both from the starting structure and from a learned potential's guess.", "Formation energy: −1.339 eV per atom, from bcc Cs (space group Im-3m), rhombohedral Sb (space group R-3m) and solid Br₂ (space group Cmce).", "Magnetism: no moments survive from a start with parallel spins.", "Band gap (r²SCAN+D4): 2.09 eV, direct, at Γ."]}, "run_times": {"this_calculation": ["r²SCAN+D4 single point, 2 runs (14 atoms, 18 k-points, spin-polarised): 10 to 11 s each on 4 vCPUs (AMD EPYC).", "r²SCAN+D4 relaxation, 2 runs (14 atoms, 18 k-points): 44 s (5 steps) and 57 s (7 steps) on 4 vCPUs (Intel Xeon).", "r²SCAN+D4 relaxation (14 atoms, 100 k-points, 2 steps): 5 s on 16 vCPUs (AMD EPYC).", "r²SCAN+D4 single point with band energies (14 atoms, 18 k-points, bands at 44 k-points): 7 s on 16 vCPUs (AMD EPYC).", "r²SCAN+D4 single point with band energies, 2 runs (14 atoms, 18 k-points): 8 s (bands at 12 k-points) and 10 s (bands at 21 k-points) on 4 vCPUs (AMD EPYC).", "Together these used 13 vCPU-minutes."]}}